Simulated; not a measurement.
{"formula": "CuAuGa2O4", "space_group": "P-6m2", "property": "point defect", "of": {"defect": "F on O's site", "site": ["O", "2h", "1/3", "2/3", 0.3236]}, "method": {"name": "r²SCAN supercell at one k-point, searched from several starting structures in PBEsol, corrected for its size, and set against HSE06's band edges", "program": "VASP 6.6.1, with our DFT code for the band edges and the permittivity, and pydefect 0.10.1 for the correction"}, "notes": ["Charges from +1 to −1 were calculated, in a supercell of 96 atoms whose images lie 10.3 Å apart. There, at one mean-value k-point, away from Γ, VASP relaxed eleven defect structures with PBEsol, and then, with r²SCAN, the best at each charge that the defect held. A relaxation stops, often at its first step in the second functional, once it is predicted to gain under 4 meV more in the first or 8 meV in the second, and that gain is counted. One that runs out of steps may have up to 50 meV left. The size correction (after Kumagai and Oba) uses a static permittivity of 8.1 to 12.3 by axis. Of two sites it is on the one that is lowest at a charge of +1, by 0.09 eV in PBEsol. Its other charges were started only there, and on another site its levels may differ.", "Only the nearest neighbours are listed, so longer bonds may be left out.", "The remaining notes are on the crystal's structure and ground state.", "r²SCAN binds monovalent Cu in oxides too weakly against divalent Cu and the metal, by about 0.1 eV for each Cu atom in our test against measurement. So it makes Cu₂O unstable against CuO and Cu, though the real one is stable.", "r²SCAN puts Cu's and Ag's filled d levels too high, so such a compound's gap is typically 0.8 to 1.5 eV too narrow, and can close."], "caution": "Some of these results are doubtful; see the notes after them.", "values": {"host_band_gap_eV": 1.49, "stable_charges": [1, 0], "further_charges_may_be_stable": true, "transition_levels": [{"charges": "+1/0", "above_valence_band_eV": 1.44, "below_conduction_band_eV": 0.05, "kind": "shallow donor"}], "formation_energy_with_fermi_level_at_valence_band_top_eV": {"+1": 0.87, "0": 2.31}, "formation_energy_with_fermi_level_in_mid_gap_eV": 1.62, "growth_for_these_energies": {"favours_the_defect": "most", "chemical_potentials_from_elements_at_0_K_eV": {"F": -2.83, "O": -1.4}, "in_equilibrium_with": ["the phases into which the crystal would decompose, in its place", "elemental Au", "solid CuO from the Materials Project", "solid Ga₂O₃ from the Materials Project", "solid CuAu₂ from Alexandria", "solid GaF₃ from the Materials Project"]}}, "structure": {"cell": {"a": 2.986, "c": 11.879}, "sites": [["Cu", "1a", 0, 0, 0], ["Au", "1d", "1/3", "2/3", 0.5], ["Ga", "2i", "2/3", "1/3", 0.2402], ["O", "2g", 0, 0, 0.1556], ["O", "2h", "1/3", "2/3", 0.3236]], "relaxed_in": "r²SCAN", "starting_structure": "a calculated one from the Open Quantum Materials Database"}, "ground_state": {"method": "r²SCAN", "program": "our DFT code", "energy_above_hull_meV_per_atom": 77, "magnetic_order": "none"}, "notes_on_the_results": {"notes": ["Aligned by the mean electrostatic potential, HSE06's valence-band top lies 0.51 eV below r²SCAN's, and its conduction-band bottom 0.31 eV above r²SCAN's, whose gap is 0.67 eV with the supercell's settings. These values leave out spin–orbit coupling, which narrows the ground state's gap by 0.09 eV. Unless it is said below, a deep level stays put while those edges move, so its depth changes by that edge's shift.", "The level (+1/0) is shallow: no deeper state of its electron was found by a search that began in PBEsol, and a hydrogen-like model with a calculated band mass of 0.46 free-electron masses binds it by roughly 0.054 eV.", "At a charge of +1, it has 3 Ga at 2.11 Å and 1 Au at 2.23 Å, where O had 3 Ga at 1.99 Å and 1 Au at 2.10 Å.", "These energies put the crystal 77 meV per atom above its competing phases of other formulas, so it is taken as level with them, which narrows the chemical potentials' range or fixes them.", "At a charge of −1 the extra electrons spread widely from each of the search's usual starting structures that settled in PBEsol, whose conduction band lies too low. So four distorted starting structures were relaxed again at a k-point where that band lies 0.85 eV higher. None gave a settled structure with those electrons localised in the gap. A DX centre isn't ruled out.", "F₂ and O₂ are taken as no richer than at 1000 K and 1 bar, and all else is at 0 K. No growth is in equilibrium with so unstable a crystal. Its own atoms' chemical potentials are on average 0.08 eV higher than those that are used, and one element's may be many times that, which would shift the formation energies, but not the levels."], "on_the_method": {"known_error": "Twenty donors' levels were 0.15 eV from measured ones on average, but the seven deeper than 0.1 eV were 0.4 off and the worst 1.4; formation energies were 0.5 eV off for Schottky and Frenkel pairs, nearly all in halides, and a like calculation of neutral oxygen vacancies was 0.8 eV off."}}, "run_times": {"this_property": ["Our DFT code, r²SCAN single point (8 atoms, 128 k-points): 10 s on 4 vCPUs (Intel Xeon).", "Our DFT code, HSE06 single point with band energies (8 atoms, 243 k-points, bands at 2 k-points): 48 s on 16 vCPUs (Intel Xeon).", "Our DFT code, r²SCAN single point with band energies (8 atoms, 300 k-points, bands at 4 k-points): 9 s on 4 vCPUs (Intel Xeon).", "Our DFT code, r²SCAN DFPT Γ-point phonons, permittivity and Born charges with their ground state (8 atoms, 243 k-points, further k-points of its own for the field's response): 52 s on 16 vCPUs (Intel Xeon).", "pydefect, finite-size charge corrections, 10 runs: 2 to 4 s each on 4 vCPUs (Intel Xeon), summing to 32 s.", "Its runs, timed or not, include those on the perfect crystal, and any on an element, but not those behind its hull of competing phases."]}}